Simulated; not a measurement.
{"formula": "PmTb4N5", "space_group": "I4/m", "property": "effective masses", "method": {"name": "r²SCAN without spin–orbit coupling or phonons, as the bare bands' conductivity masses, averaged over each edge's carriers at 300 K", "program": "Our DFT code and BoltzTraP2 26.3.1"}, "notes": ["A carrier's mass is the harmonic mean over directions.", "The distance to the next band is the least at one k-point, among the states within 0.1 eV of the edge.", "Real 4f levels, which are left out, can lie within the gap, and then take the place of a band edge.", "Coordinates of k are in the reciprocal axes of the conventional cell.", "The remaining notes are on the crystal's structure and ground state.", "Pm and Tb are calculated as trivalent, with their 4f electrons held in the core, so those moments and levels are left out. Their PAW files are pslibrary's, regenerated with an added f projector that was set by agreement with VASP."], "caution": "Some of these results are doubtful; see the notes after them.", "values": {"electron_mass_mₑ": 0.17, "electron_density_of_states_mass_mₑ": 0.49, "effective_density_of_conduction_states_at_300_K_per_cm3": 8.7e+18, "conduction_bottom_at": "zone-boundary point k = (0.5, 0.5, 0)", "distance_to_the_next_conduction_band_eV": 1.33, "hole_mass_mₑ": 0.47, "hole_masses_by_direction_mₑ": {"in the ab plane": 0.47, "along c": 0.48}, "hole_density_of_states_mass_mₑ": 1.2, "effective_density_of_valence_states_at_300_K_per_cm3": 3.2e+19, "valence_top_at": "Γ", "distance_to_the_next_valence_band_eV": 0.0}, "structure": {"cell": {"a": 7.845, "c": 4.965}, "sites": [["Pm", "2a", 0, 0, 0], ["Tb", "8h", 0.1989, 0.4004, 0], ["N", "2b", 0, 0, 0.5], ["N", "8h", 0.1018, 0.6952, 0]], "relaxed_in": "r²SCAN", "starting_structure": "a calculated one from the Alexandria database"}, "ground_state": {"method": "r²SCAN", "program": "our DFT code", "energy_above_hull_meV_per_atom": 10, "magnetic_order_without_4f_moments": "none"}, "notes_on_the_results": {"notes": ["Three bands meet at the valence top, to within 5 meV.", "The gap of these bands, 0.28 eV, is well under HSE06's, 0.76, so a light band's mass is probably too light.", "The remaining notes are on the crystal's structure and ground state.", "In r²SCAN, a gap as narrow as this crystal's is often half the real one, or less."], "on_the_method": {"known_error": "These bands' gap is far from HSE06's, which our tests don't cover, and a light band's mass can then be off by a factor of two or more."}}, "run_times": {"this_property": ["Our DFT code, r²SCAN single point with band energies (10 atoms, 160 k-points, bands at 50 k-points): 15 s on 4 vCPUs (Intel Xeon).", "Our DFT code, r²SCAN single point with band energies, 5 runs (10 atoms, 160 k-points): from 6 s (bands at 320 k-points) to 14 s (bands at 205 k-points) on 16 vCPUs, summing to 44 s.", "BoltzTraP2, band interpolation and Boltzmann transport (10 atoms, 5 bands, 733 irreducible k-points): 41 s on 4 vCPUs (AMD EPYC).", "Together these used 15 vCPU-minutes."]}}